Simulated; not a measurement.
{"formula": "CrTiVO6", "space_group": "P4_2nm", "property": "magnetocrystalline anisotropy and orbital moments", "method": {"name": "r²SCAN with spin–orbit coupling, by second variation with a local stand-in for r²SCAN's exchange–correlation kernel in the spins' response", "program": "dft", "known_error": "Our tests hardly cover such a crystal, and so don't give its error."}, "notes": ["Orbital moments are means over a site's atoms, within atomic spheres, in second variation, and positive where parallel to the atom's spin.", "The finest k-mesh has 864 points, with 106 empty bands and a smearing of 0.05 eV.", "The anisotropy is for 0 K, and includes the dipolar energy. We haven't tested the orbital moments against measurements.", "An element's sites are numbered as they come in the structure.", "The remaining notes are on the crystal's structure and ground state.", "In our tests on oxides, the gap in r²SCAN with a U missed measured ones by 0.5 eV on average, and was about as often too wide as too narrow.", "r²SCAN+U can choose the wrong magnetic order, or give one to a crystal that really has none."], "caution": "Some of these results are doubtful; see the notes after them.", "structure": {"cell": {"a": 4.545, "c": 8.716}, "sites": [["Cr", "2a", 0, 0, 0], ["Ti", "2a", 0, 0, 0.3275], ["V", "2a", 0, 0, 0.6636], ["O", "4c", 0.1932, 0.1932, 0.511], ["O", "4c", 0.1927, 0.1927, 0.8279], ["O", "4c", 0.2019, 0.2019, 0.1706]], "relaxed_in": "r²SCAN+U (U = 1 eV on Cr, 1.4 eV on Ti and 1 eV on V)", "starting_structure": "a calculated one from the Alexandria database"}, "values": {"anisotropy_constant_MJ_per_m3": -0.034, "anisotropy_energy_meV_per_magnetic_atom": -0.019, "easy_plane_at_right_angles_to": "c", "direction_is_clear_of_the_known_error": false, "spin_magnetisation_T": 0.39, "orbital_moments_μB": {"spins along c": {"Cr": -0.026, "V": -0.005}, "spins along a": {"Cr": -0.026, "V": -0.005}}}, "ground_state": {"method": "r²SCAN+U", "program": "dft", "energy_above_hull_meV_per_atom": 52, "magnetic_order": "ferromagnetic"}, "notes_on_the_results": {"notes": ["These values may be far off, even in sign, since it is an insulator whose V has 0 of one spin's d orbitals, and none of the other's, over 80% full.", "Spin–orbit coupling is added to the collinear state by second variation. In r²SCAN the spin moments within atomic spheres are Cr 2.26, Ti 0.05, V 0.22, O1 −0.04 μB. This calculation leaves out the U, so its moments and gap differ from the ground state's. Without spin–orbit coupling, and on a rough k-mesh, the gap is about 0.4 eV.", "The spins come out lying in the plane at right angles to c. Along c they cost 0.0190 meV per magnetic atom more, so K = −0.0338 MJ/m³, to within about 0.0025 from the k-points and their smearing. K is less than semilocal functionals usually miss by in an insulator, so which direction is easier isn't settled.", "In meV per magnetic atom, the energy along a less that along c is made of −0.0202 from spin–orbit coupling in second variation and +0.0012 from the dipolar fields of every atom's moment, an anion's too (without a sample's shape). Half the change in each element's spin–orbit energy is Cr −0.0297, Ti +0.0049, V +0.0069, O −0.0021. That splits what two elements cause together equally between them, and would add up to the first part if second order were exact.", "The anisotropy field 2|K|/M would be 0.219 T, but no field, magnetic hardness or energy product is given as a value, since K's sign isn't settled."]}, "run_times": {"this_property": ["r²SCAN single point with force-theorem magnetic anisotropy (18 atoms, 108 k-points, spin-polarised): 97 s on 4 vCPUs (AMD EPYC).", "r²SCAN single point with force-theorem magnetic anisotropy (18 atoms, 108 k-points, 864-point k-mesh for the non-self-consistent bands, spin-polarised): 92 s on 16 vCPUs (AMD EPYC).", "pymatgen, Ewald sums of magnetic dipoles: 2 s on 4 vCPUs (AMD EPYC).", "Together these used 31 vCPU-minutes."]}}